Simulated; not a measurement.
{"formula": "CaLaMgTaO6", "space_group": "Pc", "property": "dielectric response", "method": {"name": "r²SCAN perturbation theory, at 0 K", "program": "dft", "known_error": "In our tests against measurements, in r²SCAN, electronic permittivities under 5, in transition metals' compounds, were typically 10% off (4 crystals), and static ones from 20 to 40 were 16% off (20, mostly measured at room temperature)."}, "notes": ["The indices and the reflectance, at normal incidence, hold well below the gap and above the vibrations, and the polarisability is by Clausius and Mossotti's relation. A single permittivity is a mean over directions, and the single index and the reflectance follow from the mean electronic permittivity. The principal indices are listed lowest first, and the birefringence is their spread.", "Tensors have x along a and y in the plane of a and b, and a Born tensor is that of the atom at its site's listed position, with a row for each direction of the field. An element's sites are numbered in the structure's order.", "The listed frequencies are harmonic, at Γ and transverse, with each degenerate set given once. Stability away from Γ wasn't calculated.", "The static permittivity is for a cell that keeps its shape, so it leaves out any part from a piezoelectric strain.", "The values leave out spin–orbit coupling.", "The remaining notes are on the crystal's structure and ground state.", "In a wide-gap oxide of Ti, V, Nb, Ta, Mo or W, the gap in r²SCAN is typically 0 to 15% below the measured edge of absorption, by our tests."], "values": {"static_permittivity": 23.9, "electronic_permittivity": 4.16, "ionic_permittivity": 19.8, "refractive_index": 2.04, "principal_refractive_indices": [2.027, 2.036, 2.054], "birefringence": 0.027, "reflectance_below_the_gap": 0.117, "electronic_polarisability_Å3_per_formula_unit": 15.1, "static_permittivity_tensor": [[23.2, 0, 0.4], [0, 22.6, 0], [0.4, 0, 25.9]], "electronic_permittivity_tensor": [[4.2, 0, 0.04], [0, 4.14, 0], [0.04, 0, 4.12]], "born_charges_e": [{"site": "Ca", "mean": 2.46, "tensor": [[2.52, 0.13, 0.12], [0.05, 2.46, 0.06], [-0.08, 0.16, 2.39]]}, {"site": "La", "mean": 4.22, "tensor": [[4.41, 0.26, 0.24], [0.27, 4.16, -0.02], [-0.18, 0.27, 4.09]]}, {"site": "Mg", "mean": 2.46, "tensor": [[2.43, 0.14, -0.18], [-0.08, 2.48, 0.04], [0.14, 0.07, 2.45]]}, {"site": "Ta", "mean": 5.91, "tensor": [[5.98, 0.01, -0.15], [0.38, 5.83, -0.21], [0.39, 0.02, 5.92]]}, {"site": "O1", "mean": -2.52, "tensor": [[-3.08, 0.51, -0.5], [0.53, -2.38, 0.02], [-0.58, -0.09, -2.11]]}, {"site": "O2", "mean": -2.45, "tensor": [[-2.94, 0.56, -0.01], [0.55, -2.35, 0.4], [-0.05, 0.29, -2.07]]}, {"site": "O3", "mean": -2.57, "tensor": [[-2.29, 0.54, -0.07], [0.61, -3.28, 0.72], [-0.13, 0.69, -2.13]]}, {"site": "O4", "mean": -2.47, "tensor": [[-1.93, 0.13, 0.43], [0.13, -2.24, 0.24], [0.45, 0.28, -3.24]]}, {"site": "O5", "mean": -2.56, "tensor": [[-2.71, 0.17, 0.59], [0.15, -1.73, 0.15], [0.56, 0.16, -3.22]]}, {"site": "O6", "mean": -2.47, "tensor": [[-2.39, 0.59, -0.47], [0.58, -2.95, 0.18], [-0.52, 0.14, -2.08]]}], "infrared_active_frequencies_cm-1": [82, 84, 109, 125, 131, 140, 146, 151, 153, 158, 159, 168, 174, 183, 188, 193, 219, 229, 242, 254, 262, 264, 266, 266, 276, 296, 300, 313, 313, 322, 324, 329, 353, 355, 355, 362, 375, 393, 412, 432, 440, 441, 447, 467, 498, 552, 560, 560, 568, 569, 574, 575, 587, 597, 683, 767, 777], "permittivity_that_each_adds": [0.01, 0.1, 0.0, 0.83, 0.68, 0.27, 1.62, 0.0, 1.49, 2.1, 1.27, 0.0, 0.02, 0.04, 0.47, 0.0, 0.38, 0.23, 0.83, 1.08, 1.25, 0.47, 0.72, 0.32, 0.91, 0.17, 0.12, 0.14, 0.62, 0.2, 0.52, 0.19, 0.75, 0.44, 0.5, 0.05, 0.08, 0.01, 0.03, 0.02, 0.01, 0.02, 0.03, 0.0, 0.01, 0.03, 0.04, 0.24, 0.05, 0.04, 0.19, 0.0, 0.2, 0.0, 0.0, 0.0, 0.0], "other_optical_frequencies_cm-1": [], "highest_polar_longitudinal_frequency_cm-1": 777}, "structure": {"cell": {"a": 5.54, "b": 5.644, "c": 9.63, "beta": 125.04}, "sites": [["Ca", "2a", 0, 0.2026, 0], ["La", "2a", 0.4777, 0.2885, 0.4974], ["Mg", "2a", 0.2373, 0.2501, 0.7493], ["Ta", "2a", 0.7358, 0.2481, 0.2473], ["O", "2a", 0.0648, 0.0441, 0.2923], ["O", "2a", 0.4036, 0.4478, 0.2035], ["O", "2a", 0.4879, 0.0357, 0.7024], ["O", "2a", 0.5854, 0.2736, 0.0053], ["O", "2a", 0.8976, 0.2211, 0.4927], ["O", "2a", 0.9841, 0.465, 0.7983]], "relaxed_in": "r²SCAN", "starting_structure": "a calculated one from the Materials Project"}, "ground_state": {"method": "r²SCAN", "program": "dft", "energy_above_hull_meV_per_atom": 0, "magnetic_order": "none"}, "notes_on_the_results": {"notes": ["Of the 19.8 that the ions add to the mean permittivity, 2.10 comes from the vibration at 158 cm⁻¹ (kinetic energy 34% La, 26% O, 26% Ca and 14% Ta) and 1.62 from that at 146 cm⁻¹ (63% La, 19% Ta and 14% O). The lowest vibration that adds 0.1 or more is at 125 cm⁻¹ (40% O, 28% Ta, 15% La and 15% Ca), and adds 0.83. The polar vibrations' mean frequency, weighted by what each adds and taken over inverse squares, is 191 cm⁻¹.", "The lowest optical vibration's kinetic energy is 45% La and 45% Ta, and the highest one's 100% O."]}, "run_times": {"this_property": ["r²SCAN DFPT Γ-point phonons, permittivity and Born charges with their ground state (20 atoms, 36 k-points, further k-points of its own for the field's response): 63 s on 16 vCPUs (AMD EPYC)."]}}